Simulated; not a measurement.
{"formula": "Cu3Co9O16", "space_group": "Cm", "property": "Bader charges", "method": {"name": "r²SCAN+U (U = 3 eV on Cu and 2.3 eV on Co), with Bader's analysis of the density", "program": "our DFT code", "known_error": "In our tests on over 100 crystals, our DFT code's and VASP's mean charges of an element differed by 0.01 e in the median, and by about 0.3 e at most, in perchlorates, where our DFT code's match a calculation with all the electrons."}, "notes": ["Sites are numbered by element in the order of the structure's list, and are given only where an element's atoms differ by 0.05 e or more.", "A Bader charge is not an oxidation state: in a salt it's usually smaller, and in an alloy it also counts how the atoms share the space.", "Our own script averages the atoms' charges, and gives any maximum of the density on a bond between two like atoms of a non-metal or metalloid to those atoms.", "The remaining notes are on the crystal's structure and ground state.", "In our tests on ten oxides and oxychlorides of divalent Cu, the gap in r²SCAN with a U missed measured ones by 0.4 eV on average, and was from 1.0 too narrow to 0.4 too wide.", "r²SCAN+U can choose the wrong magnetic order, or give one to a crystal that really has none.", "Where Cu is beyond divalent, the gap and the moments can be false: r²SCAN with a U gave both to LaCuO₃, whose films are paramagnetic metals (Wang et al., arXiv:2504.07369, 2025).", "With a U, an order of the d orbitals can distort a crystal far more than it really does."], "caution": "The crystal's structure or ground state is in some doubt; see the notes after the results.", "structure": {"cell": {"a": 9.747, "b": 5.793, "c": 9.777, "beta": 106.72}, "sites": [["Cu", "2a", 0, 0, 0], ["Cu", "2a", 0.1221, 0, 0.3762], ["Cu", "2a", 0.3053, 0, 0.9424], ["Co", "2a", 0.0538, 0, 0.6898], ["Co", "2a", 0.4935, 0, 0.5048], ["Co", "2a", 0.5566, 0, 0.194], ["Co", "2a", 0.6169, 0, 0.8811], ["Co", "2a", 0.8066, 0, 0.4425], ["Co", "4b", 0.3041, 0.2501, 0.69], ["Co", "4b", 0.3071, 0.2509, 0.1944], ["O", "2a", 0.1944, 0, 0.5852], ["O", "2a", 0.2, 0, 0.0891], ["O", "2a", 0.4104, 0, 0.7997], ["O", "2a", 0.4192, 0, 0.2977], ["O", "2a", 0.6938, 0, 0.0893], ["O", "2a", 0.7013, 0, 0.5779], ["O", "2a", 0.9112, 0, 0.303], ["O", "2a", 0.9131, 0, 0.7958], ["O", "4b", 0.1795, 0.2217, 0.8069], ["O", "4b", 0.1845, 0.287, 0.3163], ["O", "4b", 0.4261, 0.283, 0.5709], ["O", "4b", 0.4315, 0.22, 0.0753]], "relaxed_in": "r²SCAN+U (U = 3 eV on Cu and 2.3 eV on Co)", "starting_structure": "a calculated one from the Alexandria database"}, "values": {"mean_charges_e": {"Cu": 1.27, "Co": 1.49, "O": -1.08}, "charges_of_unlike_sites_e": {"Cu1": 1.2, "Cu2": 1.21, "Cu3": 1.4, "Co1": 1.52, "Co2": 1.4, "Co3": 1.52, "Co4": 1.4, "Co5": 1.51, "Co6": 1.51, "Co7": 1.52}, "mean_basin_volumes_Å3": {"Cu": 9.6, "Co": 7.9, "O": 10.3}}, "ground_state": {"method": "r²SCAN+U", "program": "our DFT code", "energy_above_hull_meV_per_atom": 18, "magnetic_order": "antiferromagnetic"}, "notes_on_the_results": {"notes": ["The remaining notes are on the crystal's structure and ground state.", "The crystal's relaxation began in space group R3m with 28 atoms in the primitive cell, and didn't keep that symmetry.", "Another structure of this formula, one from the Materials Project in space group C222, lies 12 meV per atom below the crystal."]}, "run_times": {"this_property": ["Our DFT code, r²SCAN+U single point with Bader charges (56 atoms, 96 k-points, spin-polarised): 84 min on 16 vCPUs (Intel Xeon)."]}}